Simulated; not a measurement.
{"defect": "interstitial H", "place": "3.4 Å into the InP from interface 1, the (001) interface of In₀.₅Ga₀.₅As under InP", "stack": "In₀.₅Ga₀.₅As on InP(001)", "series": ["interstitial H in a stack of In₀.₅Ga₀.₅As on InP(001), by its depth at interface 1, the (001) interface of In₀.₅Ga₀.₅As under InP"], "model": "The clean cell has 192 atoms and is 11.8 × 11.8 Å in the plane. It repeats 19 Å of In₀.₅Ga₀.₅As and 16 Å of InP, with no vacuum. The cell is a coherent (001) superlattice of 19 Å of In₀.₅Ga₀.₅As and 16 Å of InP, with InP's r²SCAN lattice constant in the plane (a = 5.907 Å). The In₀.₅Ga₀.₅As is stretched by 0.3%. An alloy is ordered, so that each site's four neighbours have their sublattice's mean composition, and its band edges differ somewhat from a random one's. Both interfaces have In–As bonds. It was built from the ideal lattices, and r²SCAN relaxed its atoms and its period.", "method": "Plane-wave PAW DFT in our DFT code, with waves that fade out about a cutoff of 510 eV and end at 561, the one k-point (¼, ¼, ¼) and 0.01 eV of Gaussian smearing. The meta-GGA r²SCAN and the screened hybrid HSE06 each relaxed all the atoms, at a fixed lattice. The learned potential PET-MAD, which knows no charge, relaxed 78 starts near this site and proposed 32 forms. Rough neutral single points, and then the relaxed states' orbitals, suggested which charges could be stable with the Fermi level between about -0.5 and 1.2 eV on HSE06's scale below. No charge past ±4 was tried, nor past ±2 in a cell that differs from the clean one only by an O atom or an added H. r²SCAN relaxed the likeliest forms, and some that were built by rule, with the charge +1, 0 or −1. In each charge that it held, it also relaxed any new form among the lowest two that another learned potential found from those forms and 32 or more distortions. That search had two rounds, whose starts and forms are counted together, repeats included. The second had more and other distortions, and handed up to twice as many forms to r²SCAN. HSE06 relaxed the lowest of them and further starts, with the charge +1, 0 or −1. Each charge's lowest state was then solved again, in every functional, with a free spin and a search for lower electronic states. A charge counts only if it stays at the defect. Its periodic images are removed by this study's own solution of Komsa and Pasquarello's model, with a Gaussian charge and a fitted dipole between layers of calculated permittivity, lined up at the far atoms. As a check, HSE06 relaxed each state again in a cell of twice the area, without that search. A layer's band edges are calculated apart, in the same functional on a k-mesh, and lined up by the potential at its inner atoms. They are the bulk material's, and lack a thin layer's confinement, though a monolayer's are those of the lone sheet. A crystal's have r²SCAN's shift from spin–orbit coupling, which nothing else has, and a glass's lie in the tails of its bands. No energy has vibrations or temperature.", "known_errors": "Against 10 measured levels of dangling bonds at Si and SiC under SiO₂, HSE06 was 0.58 eV off on average (28% of the gap). That failed our check, as it did no better between like cases than predicting no change. On Si its +1/0 levels were on average 0.31 eV too low (28%), and its 0/−1 levels 0.13 eV too high (12%). On SiC those of a C adatom over a second-layer C, which may not be the measured centre, were 2.01 eV too high (62%). Against 46 measured levels of main-group defects in bulk crystals, placed in the middle of such stacks' channels, HSE06 gave a value for 43, and was 0.13 eV off on average (7% of the gap). That missed our marks, but beat predicting no change between like cases. Against 24 measured levels of transition metals placed likewise, HSE06 was 0.18 eV off on average (13% of the gap). That passed our check. Against 7 measured valence offsets of heterojunctions, HSE06 was 0.12 eV off on average (23% of their size). That missed our marks, but beat predicting no change between like cases. HSE06's isotropic hyperfine couplings were a median of 22% from 9 measured ones. That missed our marks, but beat predicting no change between like cases. This stack's HSE06 barrier for holes from In₀.₅Ga₀.₅As into InP, as a mean over its interfaces, is 0.11 eV (33%) over the median of 3 laboratories' measurements. A 4×4 k-mesh moved r²SCAN's formation energies of seven defects by up to 0.03 eV (about 1%) in a stack on Si that is 12 Å wide, and a Si vacancy's by 0.18 eV (about 5%) in one of 11 Å. The search for forms had one round unless the method says two, and it can miss a lower one, above all in a glass. After one round, a harder search put some charge over 0.1 eV lower in r²SCAN in 18 of 70 random defects, by 0.55 eV on average (19% of those formation energies) and up to 1.3. After two, a third round did so in 8 of 50 others, by 0.47 eV on average (23% of those formation energies) and up to 1.0. A state with fewer than two unpaired electrons had our DFT code's light search for lower electronic states, and its standard one lowered none of 180 such states. In 139 defects, VASP's r²SCAN levels on the same structures differed by 0.02 eV on average (0.8% of the first layer's HSE06 gap).", "notes": ["In charge +1 it lies 5.8 Å into the InP from interface 1, the (001) interface of In₀.₅Ga₀.₅As under InP.", "In charge −1 it lies 5.3 Å into the InP from interface 1, the (001) interface of In₀.₅Ga₀.₅As under InP.", "At a level outside the gap of In₀.₅Ga₀.₅As, one of the two charges would in time give its carrier to those bands. It stays at the defect here, since this thin cell's gap is wider or its own atoms hold it."], "conventions": "Edges, levels and orbitals count from each functional's own valence edge of In₀.₅Ga₀.₅As, where that layer comes nearest to the defect. A formation energy has the Fermi level there, and exchanges atoms with H₂ molecules. Atoms keep their numbers in the clean stack. The near atoms' places count from the defect's centre, with z across the layers. Each is at its periodic image nearest that, so a bond may cross the cell's edge. An IAO charge is an atom's charge in our DFT code's intrinsic atomic orbitals. A distortion includes any shift of whole layers against each other, which so small a cell can exaggerate.", "band_edges_eV": {"HSE06": {"In₀.₅Ga₀.₅As": {"valence": 0.0, "conduction": 0.51}, "InP": {"valence": -0.46, "conduction": 0.86}}, "HISS": {"In₀.₅Ga₀.₅As": {"valence": 0.0, "conduction": 0.83}, "InP": {"valence": -0.5, "conduction": 1.2}}, "TASK": {"In₀.₅Ga₀.₅As": {"valence": 0.0, "conduction": 0.82}, "InP": {"valence": -0.47, "conduction": 1.32}}, "r²SCAN": {"In₀.₅Ga₀.₅As": {"valence": 0.0, "conduction": 0.19}, "InP": {"valence": -0.42, "conduction": 0.58}}, "G₀W₀ from HSE06, in the bulk crystal, on HSE06's scale, with no like correction to the defect's levels": {"known_error": "G₀W₀'s edges aren't shown to be better than the hybrids'. It has no vertex terms or vibrations, its gap of Si is 1.41 eV, or 26% over the 1.12 measured at room temperature, and a start from r²SCAN made seven crystals' gaps 6 to 15% narrower.", "In₀.₅Ga₀.₅As": {"valence": -0.54, "conduction": 0.13}, "InP": {"valence": -1.03, "conduction": 0.44}}}, "lowest held charges as the Fermi level rises through the gap of In₀.₅Ga₀.₅As": {"HSE06": ["+1"], "HISS": ["+1"], "TASK": ["+1", "−1"], "r²SCAN": ["+1"]}, "charge_transition_levels": [{"charges": "+1/0", "eV": {"HSE06": 1.14, "HISS": 1.38, "TASK": 1.11, "r²SCAN": 0.87}, "against In₀.₅Ga₀.₅As": {"over the conduction edge": ["HSE06", "HISS", "TASK", "r²SCAN"]}, "in_HSE06": {"both_charges_can_be_the_lowest": false, "mass_weighted_distortion_angstrom_root_u": 9.6, "note": "The two charges differ in their bonds, so the distortion and any relaxation energy include that rebonding, which may have a barrier.", "from the edges of In₀.₅Ga₀.₅As, eV": {"over_valence": 1.14, "under_conduction": -0.62}, "from the edges of InP, eV": {"over_valence": 1.6, "under_conduction": -0.28}, "at the fixed atoms of charge 0": {"vertical_level_eV": 0.43, "relaxation_energy_eV": 0.7}, "eV in a cell of twice the area": 1.1}}, {"charges": "+1/−1", "eV": {"HSE06": 0.84, "HISS": 1.04, "TASK": 0.75, "r²SCAN": 0.59}, "against In₀.₅Ga₀.₅As": {"over the conduction edge": ["HSE06", "HISS", "r²SCAN"], "in the gap": ["TASK"]}, "in_HSE06": {"both_charges_can_be_the_lowest": true, "mass_weighted_distortion_angstrom_root_u": 11.5, "note": "The two charges differ in their bonds, so the distortion and any relaxation energy include that rebonding, which may have a barrier.", "from the edges of In₀.₅Ga₀.₅As, eV": {"over_valence": 0.84, "under_conduction": -0.32}, "from the edges of InP, eV": {"over_valence": 1.3, "under_conduction": 0.02}, "eV in a cell of twice the area": 0.83}}, {"charges": "0/−1", "eV": {"HSE06": 0.54, "HISS": 0.7, "TASK": 0.39, "r²SCAN": 0.32}, "against In₀.₅Ga₀.₅As": {"over the conduction edge": ["HSE06", "r²SCAN"], "in the gap": ["HISS", "TASK"]}, "in_HSE06": {"both_charges_can_be_the_lowest": false, "mass_weighted_distortion_angstrom_root_u": 7.8, "note": "The two charges differ in their bonds, so the distortion and any relaxation energy include that rebonding, which may have a barrier.", "from the edges of In₀.₅Ga₀.₅As, eV": {"over_valence": 0.54, "under_conduction": -0.02}, "from the edges of InP, eV": {"over_valence": 1.0, "under_conduction": 0.32}, "at the fixed atoms of charge 0": {"vertical_level_eV": 1.27, "relaxation_energy_eV": 0.73}, "eV in a cell of twice the area": 0.56}}], "U = E(q+1) + E(q−1) − 2E(q), in eV, by q": {"0": {"HSE06": -0.6, "HISS": -0.68, "TASK": -0.72, "r²SCAN": -0.55}}, "charge_states": [{"charge": "+1", "formation_energy_eV": {"HSE06": 0.58, "HISS": 0.42, "r²SCAN": 0.79}, "in_HSE06": {"net_spin_moment_mu_B": 0, "atoms": [{"atom": "H193", "bonds_angstrom": {"P130": 1.417}, "iao_charge": -0.04}, {"atom": "P130", "bonds_angstrom": {"H193": 1.417, "In122": 2.573, "In137": 2.574, "In125": 2.578}, "bond_angles_degrees": [100.2, 102.6, 103.5, 115.0, 116.0, 116.2], "iao_charge": -0.12, "iao_charge_in_the_clean_stack": -0.32}, {"atom": "In142", "bonds_angstrom": {"P146": 2.49, "P150": 2.494, "P134": 2.496}, "bond_angles_degrees": [118.4, 118.7, 119.6], "iao_charge": 0.43, "iao_charge_in_the_clean_stack": 0.32}], "new_bonds_angstrom": {"P130–H193": 1.42}, "broken_bonds_angstrom": {"P130–In142": 3.59}, "largest_move_of_a_host_atom_angstrom": {"within 5 Å": 0.64, "beyond": 0.1}, "included_correction_for_periodic_images_eV": 0.03, "near_atoms_angstrom": {"P118": [1.17, 1.13, -1.17], "H193": [-1.13, 0.58, 2.34], "In124": [2.66, -0.3, 0.33], "In110": [-0.32, -0.32, -2.68], "In125": [-0.27, 2.73, 0.19], "P114": [-1.79, -1.78, -1.17], "P134": [1.21, -1.86, 1.77], "P130": [-2.0, 1.38, 1.56], "In126": [-0.34, -3.3, 0.29], "In122": [-3.35, -0.37, 0.24], "In142": [0.04, -0.7, 3.65], "In107": [2.64, 2.64, -2.64], "P116": [4.1, -1.77, -1.16], "P133": [1.16, 4.1, 1.79], "P132": [4.14, 1.16, 1.79], "P113": [-1.81, 4.18, -1.21], "As98": [-1.73, 1.25, -4.23], "P150": [1.22, 1.18, 4.8], "In137": [-3.34, 2.7, 3.31], "P146": [-1.82, -1.87, 4.81]}}, "change of HSE06's formation energy in a cell of twice the area, eV": 0.02, "higher_forms_without_the_electronic_search": {"HSE06": [{"eV_higher": 0.03, "net_spin_moment_mu_B": 0, "new_bonds_angstrom": {"P130–H193": 1.42}, "broken_bonds_angstrom": {"In125–P130": 3.59}}], "r²SCAN": [{"eV_higher": 0.04, "net_spin_moment_mu_B": 0, "new_bonds_angstrom": {"In125–H193": 2.14, "P130–H193": 1.42}, "broken_bonds_angstrom": {"In125–P130": 3.57}}, {"eV_higher": 0.25, "net_spin_moment_mu_B": 0, "new_bonds_angstrom": {"P130–H193": 1.42}, "broken_bonds_angstrom": {"P130–In137": 3.2}}, {"eV_higher": 0.28, "net_spin_moment_mu_B": 0, "new_bonds_angstrom": {"P118–H193": 1.43}, "broken_bonds_angstrom": {"In107–P118": 3.19}}]}}, {"charge": "0", "formation_energy_eV": {"HSE06": 1.72, "HISS": 1.79, "r²SCAN": 1.66}, "in_HSE06": {"net_spin_moment_mu_B": 1, "atoms": [{"atom": "H193", "bonds_angstrom": {"P118": 1.451}, "iao_charge": -0.01}, {"atom": "In107", "bonds_angstrom": {"P115": 2.576, "As100": 2.637, "As101": 2.642}, "bond_angles_degrees": [102.8, 107.3, 110.5], "iao_charge": 0.16, "iao_charge_in_the_clean_stack": 0.28}, {"atom": "P118", "bonds_angstrom": {"H193": 1.451, "In124": 2.565, "In125": 2.573, "In110": 2.574}, "bond_angles_degrees": [82.2, 82.7, 83.1, 117.7, 118.2, 119.3], "iao_charge": -0.19, "iao_charge_in_the_clean_stack": -0.32}], "new_bonds_angstrom": {"P118–H193": 1.45}, "broken_bonds_angstrom": {"In107–P118": 3.02}, "largest_move_of_a_host_atom_angstrom": {"within 5 Å": 0.54, "beyond": 0.04}, "hirshfeld_spins": {"In107": 0.32, "P118": 0.1, "H193": 0.07, "As101": 0.06}, "hyperfine_couplings_MHz": [{"atom": "In107", "isotope": "In-115", "isotropic": 3532.3, "principal_values": [3430.0, 3431.9, 3734.9]}, {"atom": "H193", "isotope": "H-1", "isotropic": 231.0, "principal_values": [230.1, 230.3, 232.6]}, {"atom": "P118", "isotope": "P-31", "isotropic": 196.0, "principal_values": [167.3, 209.5, 211.2]}, {"atom": "P115", "isotope": "P-31", "isotropic": 150.8, "principal_values": [131.5, 133.5, 187.3]}], "localised_orbitals": [{"eV": 0.46, "spin": "up", "filling": 1.0, "share_on_the_near_atoms": 0.56, "largest_shares": {"In107": 0.28, "P118": 0.1, "H193": 0.09, "As101": 0.07}}, {"eV": 1.3, "spin": "down", "filling": 0.0, "share_on_the_near_atoms": 0.48, "largest_shares": {"In107": 0.22, "P118": 0.07, "H193": 0.07, "As101": 0.05}}], "included_correction_for_periodic_images_eV": 0.0, "near_atoms_angstrom": {"H193": [0.0, 0.0, 0.0], "P118": [0.84, 0.82, -0.84], "In125": [-0.39, 2.72, 0.38], "In124": [2.72, -0.39, 0.41], "In110": [-0.39, -0.4, -2.74], "P114": [-1.84, -1.82, -1.17], "P130": [-1.82, 1.17, 1.83], "P134": [1.17, -1.84, 1.83], "In122": [-3.26, -0.32, 0.34], "In126": [-0.32, -3.27, 0.31], "In142": [-0.31, -0.32, 3.27], "In107": [2.61, 2.57, -2.56], "P116": [4.13, -1.78, -1.16], "P133": [1.17, 4.13, 1.82], "P132": [4.15, 1.17, 1.82], "P113": [-1.81, 4.16, -1.16], "As98": [-1.74, 1.26, -4.24], "As101": [1.1, 3.99, -4.2], "P115": [4.1, 4.12, -1.14], "As100": [4.19, 1.26, -4.21]}}, "change of HSE06's formation energy in a cell of twice the area, eV": -0.01, "higher_forms_without_the_electronic_search": {"HSE06": [{"eV_higher": 0.18, "net_spin_moment_mu_B": 1, "new_bonds_angstrom": {"P130–H193": 1.49, "In142–H193": 2.0}, "broken_bonds_angstrom": {"P130–In142": 3.49}}], "r²SCAN": [{"eV_higher": 0.18, "net_spin_moment_mu_B": 1, "new_bonds_angstrom": {"P130–H193": 1.5, "In142–H193": 1.99}, "broken_bonds_angstrom": {"P130–In142": 3.49}}, {"eV_higher": 0.3, "net_spin_moment_mu_B": 1, "new_bonds_angstrom": {"In122–H193": 1.98, "P130–H193": 1.51}, "broken_bonds_angstrom": {"In122–P130": 3.49}}, {"eV_higher": 0.45, "net_spin_moment_mu_B": 1}]}}, {"charge": "−1", "formation_energy_eV": {"HSE06": 2.25, "HISS": 2.49, "r²SCAN": 1.97}, "in_HSE06": {"net_spin_moment_mu_B": 0, "atoms": [{"atom": "H193", "bonds_angstrom": {"In142": 2.019}, "iao_charge": -0.27}], "new_bonds_angstrom": {"In142–H193": 2.02}, "largest_move_of_a_host_atom_angstrom": {"within 5 Å": 0.41, "beyond": 0.08}, "localised_orbitals": [{"eV": -0.33, "spin": "both", "filling": 1.0, "share_on_the_near_atoms": 0.67, "largest_shares": {"H193": 0.26, "P134": 0.07, "P146": 0.07, "P130": 0.05}}], "included_correction_for_periodic_images_eV": 0.04, "near_atoms_angstrom": {"P118": [1.16, 1.12, -1.2], "H193": [1.1, 1.04, 1.84], "In124": [2.53, -0.25, 0.45], "In125": [-0.27, 2.55, 0.38], "In110": [-0.33, -0.34, -2.66], "P114": [-1.8, -1.79, -1.15], "P130": [-1.9, 1.18, 1.77], "P134": [1.18, -1.94, 1.78], "In142": [-0.07, -0.09, 3.03], "In122": [-3.31, -0.34, 0.33], "In126": [-0.33, -3.33, 0.29], "In107": [2.63, 2.62, -2.62], "P116": [4.07, -1.74, -1.11], "P113": [-1.78, 4.1, -1.12], "P133": [1.15, 4.13, 1.8], "P132": [4.16, 1.15, 1.81], "As98": [-1.74, 1.25, -4.21]}}, "change of HSE06's formation energy in a cell of twice the area, eV": 0.01, "higher_forms_without_the_electronic_search": {"r²SCAN": [{"eV_higher": 0.45, "net_spin_moment_mu_B": 0, "new_bonds_angstrom": {"P118–H193": 1.46}, "broken_bonds_angstrom": {"In107–P118": 2.94}}, {"eV_higher": 0.56, "net_spin_moment_mu_B": 0, "new_bonds_angstrom": {"P130–H193": 1.47}, "broken_bonds_angstrom": {"P130–In137": 2.95}}]}}], "agreement_of_the_functionals": {"formation_energies_of_one_sign": "3 of 3"}, "run_times": ["r²SCAN relaxation in our DFT code, 14 runs (192 to 193 atoms): 85 to 925 s each on 16 vCPUs (AMD EPYC, Intel Xeon).", "search of the defect's forms with the learned potential PET-MAD, 2 runs (193 atoms): 138 to 168 s each on 16 vCPUs (AMD EPYC, Intel Xeon).", "r²SCAN single point with a search for lower states in our DFT code, 4 runs (192 to 193 atoms): 127 to 275 s each on 32 vCPUs (AMD EPYC).", "r²SCAN rough single points on the proposed forms in our DFT code, 8 runs (193 atoms): 168 to 350 s each on 16 vCPUs (AMD EPYC, Intel Xeon).", "r²SCAN relaxation in our DFT code, 7 runs (193 atoms): 191 to 690 s each on 32 vCPUs (AMD EPYC, Intel Xeon).", "relaxations with a learned potential, and not DFT, 6 runs (193 atoms): 4 to 12 s each on one shared H100.", "HSE06 relaxation in our DFT code, 6 runs (192 to 193 atoms): 293 to 921 s each on 32 vCPUs (AMD EPYC, Intel Xeon).", "HSE06 single point with a search for lower states in our DFT code (192 atoms): 58 s on one H200.", "HSE06 single point with a search for lower states in our DFT code, 5 runs (193 atoms): 60 to 63 s each on one H100.", "HISS single point with a search for lower states in our DFT code, 4 runs (192 to 193 atoms): 76 to 92 s each on one H100.", "TASK single point with a search for lower states in our DFT code, 4 runs (192 to 193 atoms): 143 to 328 s each on 32 vCPUs (AMD EPYC).", "HSE06 relaxation in our DFT code, 4 runs (384 to 385 atoms): 62 to 139 s each on one H100."]}